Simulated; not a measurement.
{"formula": "Ca2CuO3", "space_group": "Immm", "property": "sound speeds, the Debye temperature, and rough estimates of the thermal conductivity", "method": {"name": "Christoffel's equation for sound, starting from the crystal as relaxed in rVV10", "program": "VASP 6.6.1", "run_in": "rVV10", "by_quantity": ["Debye temperature, longitudinal speed of sound, transverse speed of sound: rVV10, from the elastic constants"], "in_general": "The elastic constants, from strained cells in the ground state's own method, give the speeds and the Debye temperature. Cahill's model gives the conductivity of a glass, and Slack's formula a rough one for the crystal, with no scattering calculated and the anharmonicity guessed from Poisson's ratio. In our test on 51 measured crystals, with r²SCAN's elastic constants, Slack's was typically off by a factor of 2.6, either way. The ground state's own program gives the stresses. Our own scripts fit the elastic constants to them, and apply the published formulas."}, "values": {"longitudinal_sound_speed_of_a_polycrystal_in_km/s": 6.92, "shear_sound_speed_of_a_polycrystal_in_km/s": 3.88, "Debye_mean_of_the_sound_speeds_in_km/s": 4.22, "highest_sound_speed_in_any_direction_in_km/s": 8.3, "lowest_sound_speed_in_any_direction_in_km/s": 2.95, "acoustic_impedance_of_a_polycrystal_in_MRayl": 28.7, "Debye_temperature_from_the_elastic_constants_in_K": 538, "least_lattice_thermal_conductivity_at_300_K_by_Cahill's_model_in_W/(m_K)": 1.22, "lattice_thermal_conductivity_at_300_K_by_Slack's_formula_in_W/(m_K)": 14.4}, "structure": {"cell": {"a": 3.272, "b": 3.832, "c": 12.23}, "sites": [["Ca", "4i", 0, 0, 0.3503], ["Cu", "2a", 0, 0, 0], ["O", "2d", 0.5, 0, 0.5], ["O", "4i", 0, 0, 0.1615]], "relaxed_in": "rVV10", "starting_structure": "a measured one from the Crystallography Open Database"}, "notes_on_the_results": {"notes": ["Sound, from the elastic constants by VASP's rVV10: in a polycrystal 6.92 km/s lengthwise and 3.88 in shear, from a bulk modulus of 115 GPa, a shear modulus of 62.5 GPa and a density of 4.15 g/cm³. Its acoustic impedance is 28.7 MRayl.", "The three waves' speeds in km/s are 6.54, 3.21 and 2.95 along a; 7.74, 4.92 and 2.95 along b; 7.84, 4.92 and 3.21 along c. Over all directions they range from 2.95 to 8.30.", "Debye temperature: 538 K, from a mean speed of 4.22 km/s, which is over the single crystal's directions and weights the slowest waves most.", "Cahill's model gives 1.22 W/(m K) at 300 K for the conductivity that its lattice would have as a glass, which is roughly the least that it could have.", "Slack's formula gives 14 W/(m K) at 300 K, for 6 atoms in the primitive cell and a Grüneisen parameter of 1.60, which is only guessed from Poisson's ratio, 0.27. No scattering of phonons was calculated."]}, "run_times": {"this_calculation": ["The learned potential PET-OMat, finite-difference Hessian to precondition DFT's relaxation, 9 runs (12 atoms): 9 to 10 s each on 4 vCPUs, summing to 85 s.", "VASP, rVV10 relaxation in a fixed cell for the elastic constants, 9 runs (12 atoms, 2,592 k-points, spin-polarised, 2 steps): 73 min to 3.5 h each on 16 vCPUs, summing to 21 h.", "Together these used 336 vCPU-hours."]}}